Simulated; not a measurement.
{"formula": "C18H30N4S2", "space_group": "P-1", "property": "orbital make-up of the electronic states", "method": {"name": "r²SCAN+rVV10, with Löwdin's projections of the states", "program": "our DFT code", "known_error": "In our tests on 61 crystals, our DFT code and VASP agreed within 0.05 eV on a centre and 1 point on a share nine times in ten, but another choice of orbitals often changes a share by 10 to 60% of itself, and typically moves a centre by 0.1 eV, or by 0.3 for an early metal's d and 0.7 for a metal's p."}, "notes": ["Our DFT code projects the states on free atoms' orbitals, made orthogonal by Löwdin's method, and our own script averages over energy, so counts and shares are approximate.", "A shell's centre is the mean energy of the middle 80% of its filled states, over all its element's atoms, and its marks are the means around their 10% and 90% points. Its count includes its share of the bonds, so a formally empty shell has one too.", "What a shell has below the lowest energy that is counted, as in the 2s bands of N, O and F, is left out, so its count can be short.", "Energies are from the valence-band top, and states are counted down to −12 eV. A shell may have gaps between its marks, so its centre is a mean and needn't be a level. Weight in a distant band can pull a mark far out, and the centre too.", "The shares of the highest filled and the lowest empty state are means over any states that are degenerate with them. Those within 0.3 eV can differ, since a flatter band nearby can outweigh that state.", "The rest of the states lies in shells that aren't named, such as most elements' outer s, or in no orbital, as between the atoms.", "The remaining notes are on the crystal's structure and ground state.", "In a crystal of molecules, the gap in r²SCAN+rVV10 was typically 35 to 45% narrower than by G₀W₀ in our tests."], "structure": {"cell": {"a": 6.224, "b": 9.089, "c": 9.155, "alpha": 82.51, "beta": 75.27, "gamma": 76.26}, "sites": [["C", "2i", 0.0197, 0.2044, 0.1052], ["C", "2i", 0.0414, 0.573, 0.4938], ["C", "2i", 0.2343, 0.7247, 0.8666], ["C", "2i", 0.2714, 0.5514, 0.8961], ["C", "2i", 0.2596, 0.8426, 0.5903], ["C", "2i", 0.3389, 0.7871, 0.9738], ["C", "2i", 0.3503, 0.7616, 0.7055], ["C", "2i", 0.374, 0.2436, 0.4918], ["C", "2i", 0.42, 0.9039, 0.313], ["H", "2i", 0.0204, 0.6129, 0.6047], ["H", "2i", 0.0481, 0.0808, 0.1249], ["H", "2i", 0.1023, 0.2468, 0.1783], ["H", "2i", 0.1026, 0.2317, -0.0124], ["H", "2i", 0.0889, 0.8991, 0.5841], ["H", "2i", 0.2197, 0.5579, 0.4334], ["H", "2i", 0.1992, 0.5202, 1.0149], ["H", "2i", 0.1911, 0.5036, 0.8256], ["H", "2i", 0.2593, 0.7567, 0.0913], ["H", "2i", 0.3118, 0.9109, 0.9575], ["H", "2i", 0.2525, 0.9024, 0.2978], ["H", "2i", 0.4528, 0.5004, 0.8701], ["H", "2i", 0.4515, 0.1643, 0.7709], ["H", "2i", 0.4442, 1.0204, 0.2967], ["H", "2i", 0.5212, 0.74, 0.9544], ["N", "2i", 0.4191, 0.291, 0.347], ["N", "2i", 0.4367, 0.8371, 0.4634], ["S", "2i", 0.107, 0.2762, 0.618]], "relaxed_in": "r²SCAN+rVV10", "starting_structure": "a measured one from the Crystallography Open Database"}, "values": {"filled_shells": {"C 2p": {"electrons_per_atom": 2.9, "centre_eV": -5.26, "lower_mark_eV": -8.7, "upper_mark_eV": -2.3}, "H 1s": {"electrons_per_atom": 0.6, "centre_eV": -5.35, "lower_mark_eV": -8.8, "upper_mark_eV": -3.2}, "N 2p": {"electrons_per_atom": 3.3, "centre_eV": -4.69, "lower_mark_eV": -9.7, "upper_mark_eV": -1.6}, "S 3p": {"electrons_per_atom": 3.9, "centre_eV": -3.44, "lower_mark_eV": -7.1, "upper_mark_eV": -0.4}}, "shares_within_0.3_eV_of_the_valence_band_top_percent": {"C 2p": 56, "S 3p": 31, "N 2p": 9, "H 1s": 2, "the rest": 2}, "shares_within_0.3_eV_of_the_conduction_band_bottom_percent": {"C 2p": 29, "S 3p": 29, "N 2p": 9, "H 1s": 5, "the rest": 28}, "shares_of_the_highest_filled_state_percent": {"C 2p": 52, "S 3p": 36, "N 2p": 9, "H 1s": 2, "the rest": 2}, "shares_of_the_lowest_empty_state_percent": {"C 2p": 28, "S 3p": 27, "N 2p": 9, "H 1s": 7, "the rest": 29}}, "ground_state": {"method": "r²SCAN+rVV10", "program": "our DFT code", "energy_above_hull_meV_per_atom": 133, "magnetic_order": "none"}, "notes_on_the_results": {"notes": ["The remaining notes are on the crystal's structure and ground state.", "Its volume ends 8% smaller than in the measured structure from which it began. The calculation leaves out thermal and zero-point expansion."]}, "run_times": {"this_property": ["Our DFT code, r²SCAN+rVV10 single point with density of states (54 atoms, 45 k-points, 490-point k-mesh for the density of states): 2.0 min on 16 vCPUs (Intel Xeon)."]}}